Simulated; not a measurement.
{"title": "F₂ breaking the Si–Si back bond of (*Ge)(*Si)(*SiH)SiH, on Si(100)-(2×1), with one H on each dimer atom", "sort": "cleavage of a back bond", "process": "chemical etching, by neutral molecules or atoms in a vacuum, with no ions, light or solvent", "equation": "(*Ge)(*Si)(*SiH)SiH + F₂(g) → (*Ge)(*SiH)SiHF + *SiF", "notation": "A star marks an atom that is bound to the rest of the solid, a dot a dangling bond, and (g) one molecule or atom in the gas.", "surface": "Si(100)-(2×1), with one H on each dimer atom. Ge took the place of one of the Si atoms that bind the reacting atom to the solid.", "molecules": ["F₂, fluorine"], "series": [{"series": "A molecule breaks one of a surface atom's bonds (the proton's relay: none; the surface: Si(100)-(2×1), with one H on each dimer atom; the site: 1; the bond: to *Si (a back bond); the atom's end groups: H; the atom's bonds to the solid: 3; the atom's replaced neighbours: 1 Ge)", "what_changes": "the etchant", "here": "F₂"}, {"series": "A molecule breaks one of a surface atom's bonds (the etchant: F₂; the proton's relay: none; the surface: Si(100)-(2×1), with one H on each dimer atom; the site: 1; the atom's end groups: H; the atom's bonds to the solid: 3; the atom's replaced neighbours: 1 Ge; the kind of bond: one to the solid)", "what_changes": "the bond", "here": "to *Si (a back bond)"}, {"series": "A molecule breaks one of a surface atom's bonds (the etchant: F₂; the proton's relay: none; the surface: Si(100)-(2×1), with one H on each dimer atom; the site: 1; the atom's end groups: H; the atom's bonds to the solid: 3; the kind of bond: one to the solid)", "what_changes": "the atom's replaced neighbours, and where an atom has unlike bonds the one that breaks", "here": "1 Ge, bond to *Si (a back bond)"}], "method": {"slab": "The slab was cut from the bulk crystal, with 7 atomic layers and an H-capped back. The lowest 2 layers and their H are held. For this record DFT relaxed all but the 32 held atoms of the slab's 80 (GeSi₅₅H₂₄), in a periodic cell of 10.87 by 10.87 Å at 90° (1.18 nm²) that is 22.5 Å high.", "dft": "Plane-wave PAW DFT, with a cutoff of 570 eV (around which the plane waves fade out), a 2×2 mesh of k-points shifted from Γ by 0.5 and 0.5 of a step, Gaussian smearing of 0.01 eV and a dipole correction. Each gas is one molecule in a box, at the same cutoff. Structures were converged on r²SCAN+rVV10's own forces, to 0.03 eV/Å unless a doubt says otherwise, by our optimiser, in which a learned potential only chooses the next point. Each energy is then a single point with a search for lower electronic states, magnetic ones included. The values in HSE06-D3(BJ), rev-vdW-DF2, RPBE and ωB97M-V are such single points on r²SCAN+rVV10's structures, and not those methods' own minima or saddles. RPBE has no dispersion term, so can put a state that dispersion binds, as it does a large adsorbed molecule, far too high.", "search": "Paths were searched with the potential PET-MAD (PET-MAD-S 1.6, learned from r²SCAN without spin), with D3(BJ) added. From 1 choice of reacting atoms it relaxed 80 poses with the bonds half made, tried to climb from 16 of them to saddles, and drove the bonds from 26 other starts, and found 0 paths. A path, or another reaction altogether, may exist. Beside those counts, a second search from 40 new starts, with another learned potential, offered DFT no further path. Paths that begin after some other reaction were refused. That was so for 4 of the first search's tries, so another reaction may come first. Products with no other broken bond were also sought from every side of the bond. A further try sought open lines along which to lead the etchant to the bond, but none looked promising in PET-MAD, so DFT followed none.", "zero_point_terms": "They are harmonic, from the vibrations of 14 atoms at and around the reacting bonds, with all the others held."}, "known_errors": ["Where 17 saddles from the same search were set against experiments, mostly for small molecules on silicon and metals, r²SCAN+rVV10's energy from the gas was off by 0.38 eV on average (70% of their mean size), and too low in 16. Against seven measured activation energies of eliminations from silanes, halodisilanes and germanes in the gas, r²SCAN+rVV10 with zero-point terms was off by 0.18 eV on average (8%), and missed our mark on the changes between like reactions (0.28 eV off, or about 100% of their mean size). On those molecules ωB97M-V (7%) and CCSD(T) (5%) met our marks. The highest step of one atom's removal didn't predict the measured activation energies of eight whole etches of Si and SiO₂, and missed our mark. Three of those, all by halogens or their atoms, had a stage for which no path to a stable product was found, and the other five were off by 0.8 eV on average (about 80%).", "In a random 44 steps with a whole barrier, a harder search from another seed moved that by a mean 0.04 eV (3%), and lowered no highest saddle by over 0.05 eV, but in two it found only a barrier 0.3 or 0.5 eV (5 or 48%) higher. Of eight with a partial or stray path, it lowered one by 1.05 eV (75% of those barriers' mean). Of 11 with no barrier, it gave a saddle in one. ", "Energies are electronic ones, extrapolated to no smearing, with no zero-point, thermal or entropy terms and no spin–orbit coupling. They hold for this slab and coverage, and the slab's size wasn't varied for this case."], "doubts": ["In this step both of the molecule's halves form new bonds. A step in which one atom is taken and the rest escapes as a radical wasn't searched, and may be easier.", "This is the flat monohydride, whereas a wafer that was last cleaned in HF is rougher and richer in H."], "reacting_bonds": {"mechanism_searched": "The reacting Si atom gains F, and the Si atom from which it parts gains F.", "where_the_product's_search_began": "directly", "bonds_to_form": ["Si49–F81", "Si41–F82"], "bonds_to_break": ["F81–F82", "Si49–Si41"]}, "outcome": "No path for this step was found, so the barrier is unknown. The search ended thus: “The search with the potential found no path.” The product is the lowest that a separate search with the potential found, relaxed by DFT.", "values": [{"quantity": "barrier", "definition": "No path was found.", "eV": null}, {"quantity": "reaction energy", "definition": "The energy of the surface after the step less that of the reactants apart. It's negative where the step releases energy.", "eV": {"r²SCAN+rVV10": -6.97, "HSE06-D3(BJ)": -6.73, "rev-vdW-DF2": -6.63, "RPBE": -6.05, "ωB97M-V": -7.07}, "agreement": "The slab's 4 methods with dispersion agree on the sign, and span 0.44 eV, or 6% of r²SCAN+rVV10's value. RPBE, without dispersion, has the same sign as r²SCAN+rVV10.", "zero_point_term_to_add_eV": {"r²SCAN+rVV10": 0.08}}], "states": {"about": "All of these are r²SCAN+rVV10's, unless a key names another method. An atom's number is its place in the cell, and a bonded neighbour is any atom within about 1.3 times the sum of the covalent radii, which at a saddle can be a mere contact. Energies count from the surface before the step, with any arriving gas far away. Stiff vibrations are the harmonic ones above 1300 cm⁻¹, of the atoms around the reacting bonds alone. Bader's charges are left out where their basins were doubtful, and on a slab with covalent bonds between like atoms, where their signs can mislead. Löwdin's are on another scale, and are too positive by the electrons that their orbitals miss, as their mean shows. A slab's gap and edges are those of the whole thin slab at its k-points, surface states and underside included, so they aren't the material's own. Those points omit Γ, so they can overstate even the slab's gap, and serve only to compare states. Where a molecule has no bound empty level, its LUMO is a state of its box. The dipole is the whole cell's, and is positive where its positive end is on top.", "in_order": [{"state": "the surface before the step", "is": "a minimum", "lengths_Å": {"Si49–Si41": 2.35}, "stiff_vibrations_per_cm": [2155, 2159, 2163], "bonded_neighbours_Å": {"Si41": "Si37 2.35, Si49 2.35, Si50 2.35, Si34 2.38", "Si49": "H73 1.49, Si41 2.35, Si52 2.41, Ge48 2.39"}, "loewdin_charges_e": {"Si41": 0.01, "Si49": 0.18, "mean of all atoms": 0.04}, "gap_eV": {"r²SCAN+rVV10": 1.68, "HSE06-D3(BJ)": 2.11}, "band_edges_from_the_vacuum_eV": {"r²SCAN+rVV10": {"highest_filled": -5.23, "lowest_empty": -3.54}, "HSE06-D3(BJ)": {"highest_filled": -5.47, "lowest_empty": -3.36}}, "dipole_e_Å": 0.04}, {"state": "the arriving gas", "is": "a molecule of F₂", "lengths_Å": {"F81–F82": 1.4}, "bonded_neighbours_Å": {"F81": "F82 1.40", "F82": "F81 1.40"}, "loewdin_charges_e": {"F81": 0.02, "F82": 0.02, "mean of all atoms": 0.02}, "homo_lumo_gap_eV": {"r²SCAN+rVV10": 4.73, "HSE06-D3(BJ)": 7.19}}, {"state": "the surface after the step", "is": "a minimum", "energy_eV": -6.97, "lengths_Å": {"Si49–F81": 1.6, "Si41–F82": 1.63, "F81–F82": 2.47, "Si49–Si41": 3.85}, "stiff_vibrations_per_cm": [2131, 2148, 2176], "bonded_neighbours_Å": {"Si41": "F82 1.63, Si34 2.34, Si50 2.34, Si37 2.35", "Si49": "H73 1.50, F81 1.60, Si52 2.37, Ge48 2.46", "F81": "Si49 1.60", "F82": "Si41 1.63"}, "loewdin_charges_e": {"Si41": 0.63, "Si49": 0.86, "F81": -0.47, "F82": -0.47, "mean of all atoms": 0.04}, "gap_eV": {"r²SCAN+rVV10": 1.85, "HSE06-D3(BJ)": 2.28}, "band_edges_from_the_vacuum_eV": {"r²SCAN+rVV10": {"highest_filled": -5.52, "lowest_empty": -3.68}, "HSE06-D3(BJ)": {"highest_filled": -5.79, "lowest_empty": -3.5}}, "dipole_e_Å": -0.14}]}, "structures": {"about": "Positions in Å of the reacting groups and the atoms that hold them, with the vacuum along +z. The minima and saddles are r²SCAN+rVV10's. The slab is periodic in its plane, so two bonded atoms may be printed a cell apart.", "the surface before the step": "Si34 2.72 8.15 12.49; Si37 5.44 5.43 12.23; Si41 4.16 6.72 13.73; Ge48 1.42 4.01 13.75; Si49 3.26 4.94 14.97; Si50 5.95 7.65 14.94; Si52 4.94 3.22 14.95; H73 2.89 5.32 16.37", "the surface after the step": "Si34 2.72 8.26 12.36; Si37 5.38 5.42 12.27; Si41 4.20 6.94 13.61; Ge48 1.45 3.92 13.93; Si49 3.06 3.97 15.78; Si50 5.97 7.69 14.94; Si52 5.09 2.99 15.05; H73 2.54 2.86 16.64; F81 3.17 5.17 16.83; F82 3.11 6.26 14.61"}, "run_times": ["r²SCAN+rVV10 relaxation, with the learned potential PET-MAD choosing the steps, 5 runs (80 to 82 atoms): 38 to 84 s each on 16 vCPUs (AMD EPYC, AMD EPYC 9755, Intel Xeon).", "r²SCAN+rVV10 single point, with a search for lower electronic states, 7 runs (80 to 82 atoms): 63 to 363 s each on 16 vCPUs (AMD EPYC, Intel Xeon).", "search for the step's paths with the learned potential PET-MAD and D3(BJ), 2 runs (82 atoms): 426 to 4,083 s each on 16 vCPUs (AMD EPYC).", "starts for a second search with the learned potential PET-MAD and D3(BJ), 2 runs (82 atoms): 224 to 271 s each on 8 vCPUs (AMD EPYC).", "searches for saddles and their ends with a learned potential, and not DFT, 2 runs (82 atoms): 155 to 164 s each on one shared H100.", "search for the lowest product with the learned potential PET-MAD and D3(BJ) (82 atoms): 273 s on 16 vCPUs (AMD EPYC).", "r²SCAN+rVV10 relaxation of a molecule in the DFT code, with the learned potential PET-MAD choosing the steps (2 atoms): 16 s on 8 vCPUs (AMD EPYC).", "r²SCAN+rVV10 single point of a molecule in the DFT code, with a search for lower electronic states (2 atoms): 18 s on 8 vCPUs (AMD EPYC).", "rev-vdW-DF2 single point of a molecule in the DFT code, with a search for lower electronic states (2 atoms): 8 s on 8 vCPUs (AMD EPYC).", "RPBE single point of a molecule in the DFT code, with a search for lower electronic states (2 atoms): 5 s on 8 vCPUs (AMD EPYC).", "HSE06-D3(BJ) single point of a molecule in the DFT code, with a search for lower electronic states (2 atoms): 14 s on 8 vCPUs (AMD EPYC).", "ωB97M-V single point of a molecule in the DFT code, with a search for lower electronic states (2 atoms): 33 s on 8 vCPUs (AMD EPYC).", "rev-vdW-DF2 single point, with a search for lower electronic states, 4 runs (80 to 82 atoms): 36 to 85 s each on 16 vCPUs (AMD EPYC, Intel Xeon).", "RPBE single point, with a search for lower electronic states, 4 runs (80 to 82 atoms): 32 to 88 s each on 16 vCPUs (AMD EPYC, Intel Xeon).", "HSE06-D3(BJ) single point, with a search for lower electronic states, 3 runs (80 to 82 atoms): 535 to 830 s each on 16 vCPUs (Intel Xeon).", "ωB97M-V single point, with a search for lower electronic states, 3 runs (80 to 82 atoms): 1,129 to 1,794 s each on 16 vCPUs (AMD EPYC, Intel Xeon).", "r²SCAN+rVV10 force constants by finite differences in the DFT code, 4 runs (80 to 82 atoms): 923 to 1,102 s each on 16 vCPUs (AMD EPYC 9755).", "r²SCAN+rVV10 force constants by finite differences in the DFT code (2 atoms): 20 s on 8 vCPUs (AMD EPYC).", "r²SCAN+rVV10 search for saddles and their ends in the DFT code, with the learned potential PET-MAD choosing the steps (82 atoms): 395 s on 16 vCPUs (Intel Xeon).", "HSE06-D3(BJ) single point, with a search for lower electronic states (80 atoms): 13 s on one H200.", "ωB97M-V single point, with a search for lower electronic states (80 atoms): 38 s on one H200.", "search for open lines to the bond with the learned potential PET-MAD and D3(BJ) (82 atoms): 469 s on 16 vCPUs (AMD EPYC).", "search for an intact product with the learned potential PET-MAD and D3(BJ) (82 atoms): 299 s on 16 vCPUs (AMD EPYC)."]}